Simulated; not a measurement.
{"material": "amorphous Ge₃₇Se₅₅Te₈", "family": "infrared chalcogenide glasses", "design": {"base": "Se", "second": "Ge", "second_percent": 37, "third": "Te", "third_percent": 8, "fourth": null, "fourth_percent": 0}, "nominal_atomic_percent": {"Ge": 37.0, "Se": 55.0, "Te": 8.0}, "method": "A learned potential (a NEP) cooled 6 melts of about 100 atoms (starting temperature 1200 K) at 0.7 K/ps, under 0.3 GPa, and another, PET-MAD, annealed them. r²SCAN+rVV10 then relaxed each glass's atoms and volume at 0 K. The melts were cooled under a load, which was chosen to bring six trial glasses near their measured densities. So fast a quench leaves more disorder than a real glass has, and the composition may really crystallise or unmix. VASP then calculated the cells in r²SCAN+rVV10 at one k-point, without spin. A cell counts as relaxed if no force is over 0.15 eV/Å. A learned potential proposes how the ions follow a strain or a field, and directions in which it slides are pinned. That can leave one cell's modulus a fifth too high. The moduli are Voigt's averages, an upper bound. Neighbours are counted within 0.4 Å of the sum of their covalent radii but not across four-membered rings, and their means are over the atoms. The mean bond length averages each kind of bond's median. The formation energy is from the elements' crystals and molecules, whose runs had their own cutoff and k-meshes, with no correction. The electrons' responses are plain r²SCAN's. The spectrum is of independent electrons on a finer mesh, with the empty bands raised by HSE06's shift. Tauc's line is fitted where α is 100,000 to 400,000 per cm. The index is at 1550 nm, from that spectrum alone. The index leaves out the defects' absorption, below the Tauc gap or under 0.25 eV in r²SCAN. A nearly gapless cell's index can be a fifth from the others'.", "check_against_measurements": {"summary": "Against measurements on chalcogenide films and glasses, this method's mean error, and its root-mean-square error in a change, were: density 3% low and 4% (32 cases, and 1 with no value); Young's modulus 14% low and 20% (32 cases); index 7% high and 11% (18 cases); dielectric constant κ 4% high and 24% (8 cases, and 2 with no value); Tauc gap 22% low and 29% (27 cases). Over amorphous materials of all sorts, they were 1% high and 2% for 50 bond lengths, and 1% high and 13% for 53 coordination numbers. Between like materials the Tauc gap did no better than predicting no change. There were too few cases to judge dielectric constant κ. No formation energy or thermal conductivity was compared.", "properties": {"density": {"bar": "met", "least_change_taken_as_resolved": "10%"}, "Young's modulus": {"bar": "missed, with an error in a change of 20%, against a bar of 13% and 44% for predicting no change", "least_change_taken_as_resolved": "22%"}, "refractive index": {"bar": "missed, with an error in a change of 11%, against a bar of 3.5% and 22% for predicting no change", "least_change_taken_as_resolved": "13%"}, "mean bond length": {"bar": "missed, with an error in a change of 2.7% among films, against a bar of 2% and 22% for predicting no change", "least_change_taken_as_resolved": "4%"}, "mean coordination number": {"bar": "missed, with an error in a change of 13% (15% among films), against a bar of 10% and 69% for predicting no change", "least_change_taken_as_resolved": "17%"}}, "failed": {"Tauc gap, between like materials": "an error in a change of 29%, against a bar of 9% and 24% for predicting no change"}}, "remarks": ["Tauc's line is fitted to the cells' mean r²SCAN spectrum of independent electrons, raised by that much, where α is 100,000 to 400,000 cm⁻¹."], "density_g_per_cm3": {"mean": 4.505, "standard_error": 0.039, "cells": 6}, "youngs_modulus_gpa": {"mean": 20.805, "standard_error": 1.073, "cells": 6}, "refractive_index": {"mean": 2.927, "standard_error": 0.042, "cells": 4}, "static_dielectric_constant": {"mean": 12.554, "standard_error": 1.117, "cells": 4}, "tauc_gap_ev": {"mean": 1.06, "standard_error": 0.1, "cells": 4}, "mean_coordination": {"mean": 2.727, "standard_error": 0.008, "cells": 6}, "mean_bond_length_angstrom": {"mean": 2.428, "standard_error": 0.002, "cells": 6}, "formation_energy_ev_per_atom": {"mean": -0.157, "standard_error": 0.002, "cells": 6}, "reuss_lower_bound_on_youngs_modulus_gpa": 18.508, "neighbours": {"Ge": {"Ge": {"number": 0.225, "median_distance_angstrom": 2.526}, "Se": {"number": 3.09, "median_distance_angstrom": 2.393}, "Te": {"number": 0.428, "median_distance_angstrom": 2.629}}, "Se": {"Ge": {"number": 2.079, "median_distance_angstrom": 2.393}, "Te": {"number": 0.024, "median_distance_angstrom": 2.591}}, "Te": {"Ge": {"number": 1.979, "median_distance_angstrom": 2.629}, "Se": {"number": 0.167, "median_distance_angstrom": 2.591}, "Te": {"number": 0.125, "median_distance_angstrom": 2.778}}}, "spectrum": {"note": "Near and below the gap it includes the defect states that so fast a quench leaves.", "photon_energy_ev": [0.1, 0.6, 1.1, 1.6, 2.1, 2.6, 3.1, 3.6, 4.1], "epsilon_2": [0.0, 0.0, 0.116, 2.202, 3.936, 5.375, 6.562, 7.235, 8.052]}, "notes_on_the_results": {"remarks": ["HSE06's highest filled and lowest empty levels at Γ, which may be a defect's, lie 1.14, 1.16, 1.35, 1.32 eV apart in the cells. It puts the six levels on each side of the gap 0.46 eV further apart, on average, than r²SCAN does.", "The cells' own indices are 2.885, 3.047, 2.865, 2.906, and those cells' mean density is 4.533 g/cm³."]}, "run_times": ["melt and quench on a learned NEP in LAMMPS, and an anneal on PET-MAD-S 1.6, 6 runs (100 atoms): 825 to 1,157 s each on 4 vCPUs (AMD EPYC, Intel Xeon).", "r²SCAN+rVV10 relaxation in VASP, 6 runs (100 atoms): 399 to 3,222 s each on 16 vCPUs (AMD EPYC, Intel Xeon).", "r²SCAN response to a field in VASP, 4 runs (100 atoms): 1,112 to 3,318 s each on 16 vCPUs (AMD EPYC, Intel Xeon).", "r²SCAN+rVV10 force constants in VASP, 4 runs (100 atoms): 467 to 576 s each on 16 vCPUs (AMD EPYC, Intel Xeon).", "r²SCAN+rVV10 elastic constants in VASP, 6 runs (100 atoms): 548 to 1,417 s each on 16 vCPUs (AMD EPYC, Intel Xeon).", "HSE06 levels in VASP, 4 runs (100 atoms): 163 to 288 s each on 16 vCPUs (AMD EPYC).", "r²SCAN optical spectrum in VASP, 4 runs (100 atoms): 487 to 555 s each on 16 vCPUs (AMD EPYC, Intel Xeon)."]}